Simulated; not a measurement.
{"title": "H₂S(g) → SH* + H*, at two bonded surface atoms (bare In and bare P) on InP(110)", "sort": "dissociative adsorption", "process": "epitaxy on InP from the vapour, or its doping, pretreatment or contamination", "equation": "H₂S(g) → SH* + H*", "surface": "InP(110): unreconstructed, and the face of cleavage rather than the usual one of growth. It is clean. The site is two bonded surface atoms (In and P), which are bare. In the equation, * marks a group on the surface.", "molecules": ["hydrogen sulfide"], "series": [{"series": "dissociative adsorption, as the reaction changes (crystal: InP; face: (110); cover of the other sites: none; at two bonded surface atoms (bare In and bare P))", "what_changes": "the reaction", "here": "H₂S(g) → SH* + H*"}, {"series": "dissociative adsorption, as the face changes (reaction: H₂S(g) → SH* + H*; crystal: InP; cover of the other sites: none)", "what_changes": "the face", "here": "(110), at two bonded surface atoms (bare In and bare P)"}, {"series": "dissociative adsorption, as the crystal changes (reaction: H₂S(g) → SH* + H*; face: (110); cover of the other sites: none; site: two bonded surface atoms)", "what_changes": "the crystal", "here": "InP, at two bonded surface atoms (bare In and bare P)"}, {"series": "dissociative adsorption, as the site changes (reaction: H₂S(g) → SH* + H*; crystal: InP; face: (110); cover of the other sites: none)", "what_changes": "the site", "here": "at two bonded surface atoms (bare In and bare P)"}], "method": {"slab": "The slab has 5 atomic layers, and was built at the bulk's r²SCAN+rVV10 lattice constants. Its lowest layer is held, as is the underside's ending of H. The top's reconstruction and cover were chosen, and weren't tested against others. For this record DFT relaxed all but the 24 held atoms of the slab's 72 (In₃₀P₃₀H₁₂), in a periodic cell of 12.49 by 11.77 Å at 90° (1.47 nm²) that is 25 Å high. Any DFT that went into making the slab beforehand, as for its lattice constants, was done in our DFT code, another plane-wave PAW code.", "dft": "Plane-wave PAW DFT in VASP 6.6.1, with a cutoff of 500 eV, a 2×2 mesh of k-points shifted from Γ by 0.5 and 0.5 of a step, Gaussian smearing of 0.02 eV and a dipole correction. Each gas is one molecule in a box, at the same cutoff. The PAW datasets are VASP's H_GW, In_d, P_h and S_h, whose projectors are applied in real space on slabs. Structures were converged on r²SCAN+rVV10's own forces, to 0.03 eV/Å unless a doubt says otherwise, by our optimiser, in which a learned potential only chooses the next point. Each energy is then a single point from a fresh start, with its total moment held at a whole number. Where a closed shell on a slab had orbitals that polarise easily, or a narrow gap, a start with opposed moments was tried too, and a triplet if that won, if the gap was narrow or, in r²SCAN+rVV10, if one atom had filled and empty levels close together. A molecule with a small gap was tried at other total moments. Other methods began from r²SCAN+rVV10's moments, and on a slab kept an open shell's total. The lowest state is given, and that search can miss a lower one. The values in HSE06-D3(BJ), rev-vdW-DF2 and RPBE are such single points on r²SCAN+rVV10's structures, and not those methods' own minima or saddles. RPBE has no dispersion term, so can put a state that dispersion binds, as it does a large adsorbed molecule, far too high. Short launches in RPBE start each run, seed its spins, and print the charges of r²SCAN+rVV10's orbitals, which they then hold still. Their energies and forces, of which VASP can warn, aren't used.", "search": "Paths were searched with the potential PET-MAD (PET-MAD-S 1.6, learned from r²SCAN without spin), with D3(BJ) added. From 2 choices of reacting atoms it relaxed 102 poses with the bonds half made, tried to climb from 16 of them to saddles, and drove the bonds from 10 other starts, and found 14 paths, repeats included. The choices were of these sorts: SH goes to the In atom and H to the P atom; SH goes to the P atom and H to the In atom. 2 of the lowest paths were then tried in DFT. The record gives one that runs downhill from the gas if there is one, and otherwise the lowest, preferring those without side reactions. Each saddle has a negative curvature in DFT, and was followed down on both sides. A lower path, or another reaction altogether, may exist. Any barrier between the gas and the path's start wasn't searched for in DFT.", "zero_point_terms": "They are harmonic, from the vibrations of 9 atoms at and around the reacting bonds, with all the others held. Each is for r²SCAN+rVV10's own states, and needn't suit a method whose value is between others. DFT's are from central differences of 0.03 Å, which soften the turning of an X–H, so that a free H₂'s or HF's reads up to about 200i cm⁻¹. "}, "known_errors": ["This sort of step missed our check against measurements. Against 3 measured activation energies of hydrides' and HCl's sticking on Si(001) and Ge(001), with zero-point terms added and the lowest of our mechanisms for each, r²SCAN+rVV10 was off by 0.33 eV on average (98% of their mean size), and too low in each. On the same structures the error was 0.26 eV (77%) in HSE06-D3(BJ), 0.21 eV (62%) in rev-vdW-DF2, 0.19 eV (57%) in RPBE. An apparent activation energy of sticking is only a rough measure of the saddle's energy from the gas. These checks, and any counts of repeated searches, are from calculations in our DFT code, another code. On our DFT code's structures for 81 cases, VASP's barriers and energies differed from that code's by a mean 0.016 eV in r²SCAN+rVV10 (1.4% of their mean size), by 0.009 eV or less in HSE06-D3(BJ) and RPBE (under 1%), and by 0.031 eV in rev-vdW-DF2 (3%). In the 38 quickest of 64 cases that were repeated whole, r²SCAN+rVV10's values differed by a median 0.013 eV (1%). But three of those searches ended with another path or site, and had values up to fourfold, or 1.5 eV, apart.", "In 94 random steps of this kind, a second search with two to four times the tries found a path more than 0.1 eV lower, or one with no barrier, in 6, where barriers averaged 1.0 eV. Six slower ones hadn't ended, and neither search can find a mechanism that wasn't among its routes.", "In our DFT code, a finer k-mesh moved barriers and reaction energies by under 0.01 eV on average (under 1%), and by 0.17 eV at most.", "Energies are electronic ones, extrapolated to no smearing, with no zero-point, thermal or entropy terms and no spin–orbit coupling. They hold for this slab and coverage, and the slab's size wasn't varied for this case."], "reacting_bonds": {"site_and_mechanism": "SH goes to the In atom and H to the P atom", "bonds_to_form": ["S73–In8", "H74–P4"], "bonds_to_break": ["S73–H74"]}, "outcome": "One saddle was found on the path.", "values": [{"quantity": "barrier", "definition": "The energy of the saddle less that of the adsorbed complex. The path itself starts 0.09 eV above the latter, and no barrier between those two was calculated.", "eV": {"r²SCAN+rVV10": 0.86, "HSE06-D3(BJ)": 0.93, "rev-vdW-DF2": 0.84, "RPBE": 0.78}, "agreement": "The slab's 3 methods with dispersion span 0.09 eV, or 10% of r²SCAN+rVV10's value.", "zero_point_term_to_add_eV": {"r²SCAN+rVV10": -0.09}}, {"quantity": "saddle's energy from the gas", "definition": "The energy of the saddle less that of the reactants apart. It's negative where the saddle lies below the gas's level.", "eV": {"r²SCAN+rVV10": -0.03, "HSE06-D3(BJ)": -0.04, "rev-vdW-DF2": 0.02, "RPBE": 0.46}, "agreement": "The slab's 3 methods with dispersion lie on both sides of zero, and span 0.06 eV.", "zero_point_term_to_add_eV": {"r²SCAN+rVV10": -0.03}}, {"quantity": "reverse barrier", "definition": "The energy of the saddle less that of the path's end.", "eV": {"r²SCAN+rVV10": 1.12, "HSE06-D3(BJ)": 1.22, "rev-vdW-DF2": 1.06, "RPBE": 1.06}, "agreement": "The slab's 3 methods with dispersion span 0.16 eV, or 14% of r²SCAN+rVV10's value.", "zero_point_term_to_add_eV": {"r²SCAN+rVV10": -0.08}}, {"quantity": "adsorption energy", "definition": "The energy of the adsorbed complex less that of the reactants apart. It's negative where the gas binds, before it reacts. Only places near the reacting sites were searched.", "eV": {"r²SCAN+rVV10": -0.89, "HSE06-D3(BJ)": -0.97, "rev-vdW-DF2": -0.81, "RPBE": -0.32}, "agreement": "The slab's 3 methods with dispersion agree on the sign, and span 0.16 eV, or 18% of r²SCAN+rVV10's value. RPBE, without dispersion, has the same sign as r²SCAN+rVV10.", "zero_point_term_to_add_eV": {"r²SCAN+rVV10": 0.06}}, {"quantity": "reaction energy", "definition": "The energy of the path's end less that of the reactants apart. It's negative where the step releases energy. The product is the minimum in which this path ends, and may not be the lowest.", "eV": {"r²SCAN+rVV10": -1.16, "HSE06-D3(BJ)": -1.25, "rev-vdW-DF2": -1.04, "RPBE": -0.6}, "agreement": "The slab's 3 methods with dispersion agree on the sign, and span 0.21 eV, or 18% of r²SCAN+rVV10's value. RPBE, without dispersion, has the same sign as r²SCAN+rVV10.", "zero_point_term_to_add_eV": {"r²SCAN+rVV10": 0.05}}], "rate_constants": {"about": "log₁₀ of rates in s⁻¹ over one saddle at one site, by harmonic transition-state theory. Each takes its method's energies, and r²SCAN+rVV10's quantum vibrations of the atoms that the zero-point terms cover, with those under 50 cm⁻¹ raised to that. The spread is that of the methods with dispersion. It isn't the whole error, since tunnelling, other paths, anharmonic motion and the other atoms' entropy are left out. None is given where a barrier is too low for the theory, or from a molecule that the method binds by under 3kT. They haven't been checked against measurements, and aren't rates of growth or etching.", "tables": [{"of": "From the gas over the saddle. It's for a free site and an ideal gas at 1 Torr, and holds while adsorbed molecules mostly desorb again. None is given where they would mostly fill the site.", "rates": [{"celsius": 400, "log10_per_second": {"r²SCAN+rVV10": 2.8, "HSE06-D3(BJ)": 2.8, "rev-vdW-DF2": 2.4, "RPBE": -0.9}, "spread_in_decades": 0.4}, {"celsius": 550, "log10_per_second": {"r²SCAN+rVV10": 2.8, "HSE06-D3(BJ)": 2.8, "rev-vdW-DF2": 2.5, "RPBE": -0.2}, "spread_in_decades": 0.3}, {"celsius": 700, "log10_per_second": {"r²SCAN+rVV10": 2.9, "HSE06-D3(BJ)": 2.9, "rev-vdW-DF2": 2.6, "RPBE": 0.3}, "spread_in_decades": 0.3}]}, {"of": "From the adsorbed complex over the saddle. The molecule can desorb instead, so this doesn't rank gases by how readily they react.", "rates": [{"celsius": 400, "log10_per_second": {"r²SCAN+rVV10": 7.1, "HSE06-D3(BJ)": 6.6, "rev-vdW-DF2": 7.3, "RPBE": 7.7}, "spread_in_decades": 0.7}, {"celsius": 550, "log10_per_second": {"r²SCAN+rVV10": 8.2, "HSE06-D3(BJ)": 7.8, "rev-vdW-DF2": 8.3, "RPBE": 8.7}, "spread_in_decades": 0.5}, {"celsius": 700, "log10_per_second": {"r²SCAN+rVV10": 9.0, "HSE06-D3(BJ)": 8.6, "rev-vdW-DF2": 9.1, "RPBE": 9.4}, "spread_in_decades": 0.5}]}, {"of": "Backwards from the path's end over the saddle.", "rates": [{"celsius": 400, "log10_per_second": {"r²SCAN+rVV10": 4.8, "HSE06-D3(BJ)": 4.1, "rev-vdW-DF2": 5.2, "RPBE": 5.2}, "spread_in_decades": 1.1}, {"celsius": 550, "log10_per_second": {"r²SCAN+rVV10": 6.2, "HSE06-D3(BJ)": 5.6, "rev-vdW-DF2": 6.6, "RPBE": 6.6}, "spread_in_decades": 1.0}, {"celsius": 700, "log10_per_second": {"r²SCAN+rVV10": 7.2, "HSE06-D3(BJ)": 6.7, "rev-vdW-DF2": 7.5, "RPBE": 7.6}, "spread_in_decades": 0.8}]}]}, "notes": ["HSE06-D3(BJ)'s exact exchange is on VASP's coarser grid (PRECFOCK = Fast). "], "states": {"about": "All of these are r²SCAN+rVV10's, unless a key names another method. An atom's number is its place in the cell, and a bonded neighbour is any atom within about 1.3 times the sum of the covalent radii, which at a saddle can be a mere contact. Energies count from the surface before the step, with any arriving gas far away. An imaginary wavenumber is from DFT's curvature along a direction that the optimiser's model gave, so its size is roughly a lower limit. Stiff vibrations are the harmonic ones above 1300 cm⁻¹, of the atoms around the reacting bonds alone. A slab's gap and edges are those of the whole thin slab at its k-points, surface states and underside included, so they aren't the material's own. Those points omit Γ, so they can overstate even the slab's gap, and serve only to compare states. Where a molecule has no bound empty level, its LUMO is a state of its box. The dipole is the whole cell's, and is positive where its positive end is on top. Bader's charges are from VASP's smooth valence density, in basins that critic2 found, and in tests lay up to 0.23 e from those of our DFT code (about 6% of Si's, and 10% of H's). ", "in_order": [{"state": "the surface before the step", "is": "a minimum", "bonded_neighbours_Å": {"P4": "In7 2.51, In8 2.51, In16 2.57", "In8": "P5 2.51, P4 2.51, P20 2.52"}, "bader_charges_e": {"P4": -0.8, "In8": 0.84}, "gap_eV": {"r²SCAN+rVV10": 1.96, "HSE06-D3(BJ)": 2.37}, "band_edges_from_the_vacuum_eV": {"r²SCAN+rVV10": {"highest_filled": -5.61, "lowest_empty": -3.66}, "HSE06-D3(BJ)": {"highest_filled": -5.83, "lowest_empty": -3.46}}, "dipole_e_Å": -0.01}, {"state": "the arriving gas", "is": "a molecule of H₂S", "lengths_Å": {"S73–H74": 1.34}, "stiff_vibrations_per_cm": [2695, 2709], "bonded_neighbours_Å": {"S73": "H74 1.34, H75 1.34", "H74": "S73 1.34"}, "bader_charges_e": {"S73": 0.09, "H74": -0.05}, "homo_lumo_gap_eV": {"r²SCAN+rVV10": 6.15, "HSE06-D3(BJ)": 6.45}}, {"state": "the adsorbed complex", "is": "a minimum off the path, the lowest that was found with the gas whole, which may lie at another site", "energy_eV": -0.89, "lengths_Å": {"S73–H74": 1.37, "S73–In2": 2.74, "H75–P5": 2.48}, "stiff_vibrations_per_cm": [2282, 2328], "bonded_neighbours_Å": {"In2": "P11 2.54, P10 2.54, P14 2.54, S73 2.74", "P5": "In8 2.51, In9 2.52, In17 2.58", "S73": "H74 1.37, H75 1.37, In2 2.74", "H74": "S73 1.37", "H75": "S73 1.37"}, "bader_charges_e": {"In2": 0.92, "P5": -0.84, "S73": -0.06, "H74": 0.05, "H75": 0.05, "sum over the atoms from the gas": 0.04}, "gap_eV": {"r²SCAN+rVV10": 1.99, "HSE06-D3(BJ)": 2.4}, "dipole_e_Å": 0.1, "other_bonds_since_the_reactants": "In2–S73 formed"}, {"state": "the path's start", "is": "a minimum", "energy_eV": -0.8, "lengths_Å": {"S73–In8": 2.78, "H74–P4": 3.45, "S73–H74": 1.35}}, {"state": "the saddle", "is": "a saddle", "energy_eV": -0.03, "lengths_Å": {"S73–In8": 2.6, "H74–P4": 1.65, "S73–H74": 1.81}, "angles_deg": {"H74–S73–In8": 68, "S73–H74–P4": 139}, "imaginary_wavenumber_per_cm": 809, "stiff_vibrations_per_cm": [2630], "bonded_neighbours_Å": {"P4": "H74 1.65, In7 2.50, In16 2.56, In8 2.57", "In8": "P20 2.51, P5 2.52, P4 2.57, S73 2.60", "S73": "H75 1.35, In8 2.60", "H74": "P4 1.65"}, "bader_charges_e": {"P4": -0.77, "In8": 0.96, "S73": -0.28, "H74": 0.1, "sum over the atoms from the gas": -0.24}, "gap_eV": {"r²SCAN+rVV10": 2.0, "HSE06-D3(BJ)": 2.43}, "dipole_e_Å": -0.11}, {"state": "the path's end", "is": "a minimum", "energy_eV": -1.16, "lengths_Å": {"S73–In8": 2.43, "H74–P4": 1.42, "S73–H74": 4.35}, "stiff_vibrations_per_cm": [2389, 2582], "bonded_neighbours_Å": {"P4": "H74 1.42, In7 2.53, In16 2.57, In8 2.65", "In8": "S73 2.43, P5 2.53, P20 2.57, P4 2.65", "S73": "H75 1.35, In8 2.43", "H74": "P4 1.42"}, "bader_charges_e": {"P4": -0.19, "In8": 1.02, "S73": -0.42, "H74": -0.42, "sum over the atoms from the gas": -0.9}, "gap_eV": {"r²SCAN+rVV10": 1.98, "HSE06-D3(BJ)": 2.44}, "dipole_e_Å": -0.23}]}, "structures": {"about": "Positions in Å of the reacting groups and the atoms that hold them, with the vacuum along +z. The slab is periodic in its plane, so two bonded atoms may be printed a cell apart. The minima and saddles are r²SCAN+rVV10's.", "the path's start": "P4 2.08 4.17 15.98; P5 6.23 4.16 15.99; In7 0.00 5.39 15.32; In8 4.16 5.54 15.49; In16 2.09 2.89 13.77; P20 4.17 7.26 13.64; S73 4.05 7.30 17.63; H74 3.00 6.66 18.17; H75 3.25 8.26 17.04", "the saddle": "P4 2.10 4.33 15.73; P5 6.25 4.15 15.98; In7 -0.09 5.46 15.28; In8 4.29 5.67 15.54; In16 2.09 2.75 13.72; P20 4.19 7.33 13.65; S73 3.54 6.17 17.98; H74 2.56 4.85 17.22; H75 2.62 7.07 17.60", "the path's end": "P4 2.13 4.44 15.59; P5 6.26 4.09 16.01; In7 -0.17 5.47 15.30; In8 4.40 5.79 15.82; In16 2.10 2.81 13.60; P20 4.18 7.23 13.71; S73 4.20 7.10 17.85; H74 1.96 3.56 16.69; H75 3.39 8.02 17.29"}, "run_times": ["relaxations with the learned potential PET-MAD and D3(BJ) (72 atoms): 23 s on 8 vCPUs (AMD EPYC).", "search for the step's paths with the learned potential PET-MAD and D3(BJ) (75 atoms): 1,857 s on 16 vCPUs (AMD EPYC).", "r²SCAN+rVV10 relaxation in VASP, with the learned potential PET-MAD choosing the steps, 4 runs (72 to 75 atoms): 477 to 887 s each on 32 vCPUs (AMD EPYC, Intel Xeon).", "r²SCAN+rVV10 single point in VASP, after a rough start in RPBE, 7 runs (72 to 75 atoms): 373 to 637 s each on 32 vCPUs (AMD EPYC, Intel Xeon).", "r²SCAN+rVV10 relaxation of a molecule in VASP, with the learned potential PET-MAD choosing the steps (3 atoms): 89 s on 8 vCPUs (Intel Xeon).", "r²SCAN+rVV10 single point of a molecule in VASP, after a rough start in RPBE (3 atoms): 83 s on 8 vCPUs (Intel Xeon).", "r²SCAN+rVV10 search for saddles and their ends in VASP, with the learned potential PET-MAD choosing the steps (75 atoms): 6,160 s on 32 vCPUs (AMD EPYC).", "rev-vdW-DF2 single point of a molecule in VASP, after a rough start in RPBE (3 atoms): 31 s on 8 vCPUs (AMD EPYC).", "RPBE single point of a molecule in VASP, after a rough start in RPBE (3 atoms): 19 s on 8 vCPUs (AMD EPYC).", "HSE06-D3(BJ) single point of a molecule in VASP, after a rough start in RPBE (3 atoms): 25 s on 8 vCPUs (AMD EPYC).", "rev-vdW-DF2 single point in VASP, after a rough start in RPBE, 4 runs (72 to 75 atoms): 297 to 424 s each on 32 vCPUs (AMD EPYC).", "RPBE single point in VASP, after a rough start in RPBE, 4 runs (72 to 75 atoms): 184 to 951 s each on 32 vCPUs (AMD EPYC, Intel Xeon).", "HSE06-D3(BJ) single point in VASP, after a rough start in RPBE, 4 runs (72 to 75 atoms): 2,170 to 4,546 s each on 32 vCPUs (AMD EPYC).", "r²SCAN+rVV10 force constants by finite differences in VASP, 4 runs (72 to 75 atoms): 5,604 to 13,072 s each on 32 vCPUs (AMD EPYC, Intel Xeon).", "r²SCAN+rVV10 force constants by finite differences in VASP (3 atoms): 328 s on 8 vCPUs (AMD EPYC)."]}